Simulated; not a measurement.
{"formula": "KNbO3", "space_group": "Pm-3m", "property": "spin–orbit splittings at the band edges", "method": {"name": "r²SCAN with spin–orbit coupling", "program": "dft", "known_error": "In our tests on 11 semiconductors with no atom heavier than tellurium, r²SCAN's split-off energies were typically 5% under the measured ones (in Carrier and Wei, arXiv:cond-mat/0403409), while its gaps are usually too narrow, and its spin splittings have had only one test against measurement (Sakano et al., arXiv:1205.3005)."}, "notes": ["The bands, and so the gap, were made self-consistent with spin–orbit coupling, with no atom moved.", "The crystal has an inversion, which with time reversal keeps every level twofold, so no band's spins are split.", "The remaining notes are on the crystal's structure and ground state.", "A measured crystal that otherwise matches it is reported with a distortion to a lower symmetry, which the calculated one lacks.", "The gap in r²SCAN is typically 20 to 30% too narrow, by our tests."], "values": {"r²SCAN_gap_without_the_coupling_eV": 1.94, "r²SCAN_gap_with_the_coupling_eV": 1.9, "valence_top_at": "R", "conduction_bottom_at": "Γ", "valence_split_off_energy_eV": 0.019, "valence_spin_splitting_meV": 0, "valence_spin_splitting_coefficient_α_eV_Å": 0, "conduction_split_off_energy_eV": 0.12, "conduction_spin_splitting_meV": 0, "conduction_spin_splitting_coefficient_α_eV_Å": 0}, "structure": {"cell": {"a": 3.996}, "sites": [["K", "1a", 0, 0, 0], ["Nb", "1b", 0.5, 0.5, 0.5], ["O", "3c", 0, 0.5, 0.5]], "relaxed_in": "r²SCAN", "starting_structure": "a calculated one from the Materials Project"}, "ground_state": {"method": "r²SCAN", "program": "dft", "energy_above_hull_meV_per_atom": 9, "magnetic_order": "none"}, "notes_on_the_results": {"notes": ["Without the coupling, the valence edge at R is a threefold level. With it, the edge there is fourfold, counting spins, and a twofold level lies 19 meV lower, which is the split-off energy.", "Without the coupling, the conduction edge at Γ is a threefold level. With it, the edge there is fourfold, counting spins, and a twofold level lies 118 meV higher, which is the split-off energy.", "The remaining notes are on the crystal's structure and ground state.", "The crystal lies 9 meV per atom above another structure of this formula, a measured one (COD 2310011) in space group Amm2."]}, "run_times": {"this_property": ["r²SCAN+SOC single point with band energies (5 atoms, 128 k-points, with a search for the band edges over many further k-points): 7 s on 4 vCPUs (AMD EPYC)."]}}